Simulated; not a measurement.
{"material": "amorphous SiO₂/largely crystalline HfO₂ with an oxide layer of Nb", "family": "dipole layers between amorphous silica and largely crystalline hafnia", "design": {"dopant": "Nb", "codopant": null, "share": 50}, "added_cations_1e14_per_cm2": {"Nb": 7.26}, "method": "Learned potentials made this structure. NEP89 quenched the two films, and PET-MAD relaxed them, and then, with every mass set to 25 u, melted the middle of the stack at 5000 K, held it at 3200 K for 4.5 ps, cooled it to 1400 K in 9 ps and then to 100 K, and relaxed it. r²SCAN at 500 eV (PAW, Γ point, dipole correction) then relaxed it for up to 12 steps, towards 0.12 eV/Å. Atoms tagged 0 stayed where the potentials put them, and those tagged 2 moved as one body. The undoped stacks' and crystalline oxides' values were calculated beforehand in the DFT code, with the same PAW files. A threshold shift is the vacuum step of a blank, which is the same stack with a layer of HfO₂, less this stack's.", "check_against_measurements": "This method missed its check: for six elements, differences between mean shifts were 0.32 V off, where 0.25 was allowed and predicting no change gives 0.44. That supports a large change's direction, and not its size. The other quantities are unchecked. No measured shift was compared for Nb.", "limits": "There is no silicon channel, gate metal or fixed charge, and the layer was put at the interface by hand. The potentials have no explicit long-range electrostatics. PET-MAD's energies favour large dipoles more than r²SCAN's do, so it probably exaggerates differences between layers. The slab's free faces can set its gap. The melt's height is fixed by an assumed volume for each oxide, which the added thickness mostly repeats.", "note": "This is one small glass. Its step scatters from glass to glass by 0.6 to 1.2 V, depending on the layer, so only the mean of many is a prediction. A state's shares are as the DFT code divides it among the atoms, and another division would give other shares.", "zero_of_the_shifts": "The blank only adds HfO₂ to HfO₂, which should shift nothing, yet its vacuum step lies 0.26 ± 0.05 V from that of the stack with no layer, for an unknown cause. So the zero of these shifts is unsure by about that much, and those from the blank were mostly more negative than the measured ones. This layer's mean shift is negative from the blank and positive from the stack with no layer, so the calculation doesn't show which way it moves a threshold.", "threshold_shift_of_all_cells_V": {"mean": -0.194, "standard_error": 0.054, "cells": 128, "mean_from_the_stack_with_no_layer": 0.071}, "r2SCAN": {"vacuum_step_hafnia_less_silica_eV": -1.718, "slab_gap_eV": 3.641, "highest_filled_state_shares": {"O": 0.94, "Si": 0.0, "Hf": 0.02, "Nb": 0.04}, "lowest_empty_state_shares": {"O": 0.32, "Si": 0.01, "Hf": 0.01, "Nb": 0.66}, "threshold_shift_V": 0.616, "largest_force_left_eV_per_angstrom": 0.055, "dopants": {"Nb": {"effective_coordination_number": 4.73, "oxygen_bond_angstrom": 1.914, "share_of_its_oxygens_on_Si": 0.4, "share_of_its_oxygens_on_Hf": 0.33}}, "Si_O_Si_bridges": 42, "oxygens_on_one_Si": 12, "O_O_bonds": 0}, "structure_from_the_learned_potentials": {"cell_angstrom": [10.5, 10.5, 30.0], "elements": "O Si O Si O O Si Si O Si O Si O O O O Si O O O O Si Si O O O Si O O O O O Si O O O O Si O O O O Si O O Si Si Si O O O Si O O Si O O O O O O Si Si O O O O O Si Si Si Si O O O O O Hf O Hf O Hf O O O O Hf O O O Hf O O O Hf Hf O O O O O Hf O O O Hf O O O O O Hf Hf Hf Hf Hf Hf O O Hf O O O O Hf Hf O Hf O O Hf O Hf O O O O Hf Hf Hf O O O O O Nb O O O O O Nb O O O O O Nb O O Nb Nb O Nb O Nb O O O O O Nb", "tags": "1100011110000011101010000110011010101000100101000000110010011111111111001212111211112212122112111112212212221221121221222122121222221111221212111111111111111111111111111111", "positions_angstrom": [[2.259, 8.823, 11.199], [6.651, 2.572, 11.326], [5.775, 4.204, 5.661], [0.482, 7.724, 6.304], [7.397, 4.171, 7.671], [2.864, 3.738, 10.088], [5.62, 10.368, 10.91], [5.884, 7.9, 12.407], [5.762, 3.655, 12.153], [7.151, 4.893, 6.224], [1.87, 5.605, 8.539], [2.647, 4.184, 8.55], [4.549, 8.046, 6.562], [10.038, 4.964, 7.536], [7.018, 2.732, 9.774], [0.395, 7.358, 12.376], [6.351, 6.605, 9.984], [0.224, 9.252, 5.76], [7.598, 7.65, 9.772], [6.677, 8.81, 7.675], [5.549, 1.376, 11.418], [1.114, 0.074, 6.212], [10.056, 5.0, 5.904], [2.691, 8.866, 8.465], [0.391, 0.531, 7.58], [1.387, 5.02, 11.914], [2.1, 3.629, 11.519], [0.072, 7.45, 7.88], [1.223, 1.496, 5.431], [10.275, 6.024, 10.072], [0.372, 0.061, 11.998], [8.544, 4.627, 5.4], [2.781, 9.626, 9.896], [0.797, 4.043, 5.424], [0.928, 2.536, 11.37], [3.434, 2.932, 5.715], [6.911, 10.222, 9.95], [5.918, 7.465, 7.193], [4.088, 4.281, 7.814], [10.306, 6.548, 5.422], [9.475, 7.747, 16.262], [8.363, 1.619, 7.766], [0.286, 5.98, 8.56], [7.214, 8.638, 15.11], [2.669, 10.062, 6.266], [7.696, 5.763, 12.423], [9.507, 0.617, 8.388], [7.537, 9.067, 9.02], [5.611, 6.534, 8.485], [2.092, 7.518, 6.252], [8.942, 9.605, 8.493], [4.738, 3.371, 6.618], [7.934, 2.247, 12.29], [9.849, 1.188, 9.854], [7.131, 2.637, 8.155], [1.788, 3.089, 7.678], [7.064, 5.426, 10.886], [5.706, 2.26, 7.388], [6.842, 6.506, 6.256], [7.423, 7.381, 12.519], [5.127, 7.57, 13.794], [8.085, 2.171, 13.93], [5.788, 7.868, 15.256], [5.257, 7.24, 11.043], [3.099, 3.186, 12.692], [5.821, 9.494, 12.243], [4.34, 9.989, 10.047], [1.928, 0.516, 9.914], [0.666, 1.083, 10.762], [0.09, 5.937, 11.661], [1.808, 2.898, 6.04], [3.081, 8.616, 6.9], [6.987, 0.263, 18.945], [1.967, 9.049, 24.596], [7.548, 3.116, 19.478], [5.467, 9.047, 24.592], [1.165, 0.855, 18.662], [0.135, 7.061, 20.461], [9.042, 0.524, 20.601], [3.718, 2.65, 24.158], [1.828, 5.569, 20.906], [3.63, 1.438, 20.443], [3.912, 1.528, 16.344], [1.982, 8.002, 20.358], [3.72, 4.119, 22.767], [7.219, 4.118, 22.776], [5.502, 4.23, 19.168], [1.976, 6.606, 24.541], [8.908, 8.159, 20.672], [0.217, 4.122, 22.78], [7.217, 2.645, 24.163], [7.11, 5.553, 18.951], [3.92, 8.083, 18.76], [8.967, 6.605, 24.548], [3.708, 6.828, 20.424], [0.428, 1.543, 20.469], [5.92, 6.498, 16.065], [10.417, 3.364, 19.762], [3.69, 5.27, 19.107], [1.971, 3.798, 24.588], [7.221, 1.393, 22.577], [5.426, 9.35, 19.307], [3.726, 6.648, 22.582], [0.21, 1.396, 22.582], [1.886, 7.684, 17.101], [5.47, 5.237, 23.064], [0.215, 9.368, 22.782], [7.22, 6.646, 22.586], [8.247, 4.909, 16.64], [3.716, 9.368, 22.776], [8.965, 3.797, 24.596], [8.857, 4.401, 18.765], [1.924, 4.146, 19.406], [3.719, 7.899, 24.169], [2.13, 9.189, 18.582], [0.217, 7.901, 24.176], [8.967, 5.238, 23.072], [1.958, 0.204, 20.987], [5.468, 1.354, 24.528], [7.217, 7.898, 24.172], [3.716, 1.393, 22.576], [9.365, 3.039, 14.44], [7.219, 9.365, 22.778], [5.469, 6.604, 24.542], [8.726, 9.517, 19.021], [0.216, 2.65, 24.166], [5.402, 0.176, 20.95], [5.468, 10.481, 23.059], [0.219, 6.648, 22.59], [8.965, 9.049, 24.6], [1.966, 10.485, 23.065], [5.465, 3.796, 24.589], [7.225, 6.857, 20.467], [2.085, 2.763, 20.865], [5.506, 5.479, 20.93], [8.991, 5.568, 20.797], [1.966, 1.358, 24.533], [8.966, 10.485, 23.066], [7.031, 1.518, 20.47], [1.97, 5.238, 23.066], [3.391, 2.699, 18.761], [8.963, 1.355, 24.539], [1.22, 2.022, 15.66], [5.458, 8.0, 20.781], [4.414, 1.013, 14.004], [0.332, 6.775, 16.925], [2.563, 9.461, 13.97], [5.31, 2.672, 20.49], [7.158, 8.263, 18.832], [2.251, 10.248, 16.66], [3.753, 0.072, 18.915], [6.634, 4.716, 15.732], [7.174, 5.213, 13.847], [4.649, 4.214, 14.812], [0.082, 8.585, 18.814], [9.497, 2.932, 17.369], [1.525, 3.61, 17.47], [1.123, 9.044, 12.807], [0.488, 5.308, 15.744], [9.017, 10.178, 17.084], [10.484, 3.421, 15.946], [2.33, 1.771, 17.292], [5.792, 3.915, 17.215], [8.845, 9.546, 15.369], [6.72, 2.739, 14.629], [4.754, 2.921, 13.618], [0.079, 5.849, 18.666], [4.832, 9.036, 15.936], [10.367, 9.247, 14.28], [9.256, 5.357, 12.34], [8.351, 0.636, 14.426], [3.641, 10.356, 15.293]]}, "structure_after_r2SCAN": {"cell_angstrom": [10.5, 10.5, 30.0], "elements": "O Si O Si O O Si Si O Si O Si O O O O Si O O O O Si Si O O O Si O O O O O Si O O O O Si O O O O Si O O Si Si Si O O O Si O O Si O O O O O O Si Si O O O O O Si Si Si Si O O O O O Hf O Hf O Hf O O O O Hf O O O Hf O O O Hf Hf O O O O O Hf O O O Hf O O O O O Hf Hf Hf Hf Hf Hf O O Hf O O O O Hf Hf O Hf O O Hf O Hf O O O O Hf Hf Hf O O O O O Nb O O O O O Nb O O O O O Nb O O Nb Nb O Nb O Nb O O O O O Nb", "tags": "1100011110000011101010000110011010101000100101000000110010011111111111001212111211112212122112111112212212221221121221222122121222221111221212111111111111111111111111111111", "positions_angstrom": [[2.121, 8.722, 11.126], [6.548, 2.518, 11.271], [5.775, 4.204, 5.661], [0.482, 7.724, 6.304], [7.397, 4.171, 7.671], [2.839, 3.721, 10.083], [5.59, 10.312, 10.917], [5.866, 7.87, 12.408], [5.68, 3.606, 12.102], [7.151, 4.893, 6.224], [1.87, 5.605, 8.539], [2.647, 4.184, 8.55], [4.549, 8.046, 6.562], [10.038, 4.964, 7.536], [6.966, 2.725, 9.751], [0.268, 7.289, 12.353], [6.339, 6.607, 9.975], [0.224, 9.252, 5.76], [7.592, 7.651, 9.78], [6.677, 8.81, 7.675], [5.428, 1.338, 11.357], [1.114, 0.074, 6.212], [10.056, 5.0, 5.904], [2.691, 8.866, 8.465], [0.391, 0.531, 7.58], [1.343, 4.981, 11.912], [2.046, 3.593, 11.492], [0.072, 7.45, 7.88], [1.223, 1.496, 5.431], [10.233, 5.97, 10.055], [0.329, 0.037, 12.005], [8.544, 4.627, 5.4], [2.733, 9.581, 9.906], [0.797, 4.043, 5.424], [0.864, 2.518, 11.345], [3.434, 2.932, 5.715], [6.87, 10.211, 9.936], [5.918, 7.465, 7.193], [4.088, 4.281, 7.814], [10.306, 6.548, 5.422], [9.231, 7.546, 16.029], [8.363, 1.619, 7.766], [0.286, 5.98, 8.56], [7.051, 8.559, 15.04], [2.669, 10.062, 6.266], [7.64, 5.697, 12.393], [9.507, 0.617, 8.388], [7.537, 9.067, 9.02], [5.611, 6.534, 8.485], [2.092, 7.518, 6.252], [8.942, 9.605, 8.493], [4.738, 3.371, 6.618], [7.818, 2.104, 12.195], [9.826, 1.161, 9.858], [7.131, 2.637, 8.155], [1.788, 3.089, 7.678], [7.018, 5.401, 10.854], [5.706, 2.26, 7.388], [6.842, 6.506, 6.256], [7.391, 7.316, 12.538], [5.023, 7.52, 13.743], [7.969, 2.021, 13.819], [5.662, 7.758, 15.226], [5.249, 7.241, 11.031], [3.032, 3.08, 12.643], [5.872, 9.468, 12.255], [4.295, 9.868, 10.121], [1.917, 0.494, 9.943], [0.636, 1.049, 10.77], [0.021, 5.859, 11.645], [1.808, 2.898, 6.04], [3.081, 8.616, 6.9], [6.704, 0.019, 18.713], [1.676, 8.818, 24.377], [7.298, 2.871, 19.306], [5.176, 8.816, 24.373], [0.881, 0.591, 18.445], [-0.136, 6.815, 20.248], [8.759, 0.266, 20.396], [3.426, 2.418, 23.94], [1.556, 5.34, 20.7], [3.355, 1.186, 20.239], [3.722, 1.346, 16.244], [1.704, 7.767, 20.132], [3.429, 3.888, 22.549], [6.928, 3.887, 22.558], [5.244, 3.992, 18.986], [1.684, 6.375, 24.322], [8.635, 7.919, 20.473], [-0.075, 3.891, 22.561], [6.925, 2.414, 23.944], [6.846, 5.318, 18.778], [3.624, 7.83, 18.53], [8.675, 6.374, 24.329], [3.428, 6.592, 20.198], [0.15, 1.292, 20.253], [5.789, 6.364, 15.995], [10.155, 3.11, 19.554], [3.425, 5.025, 18.906], [1.679, 3.567, 24.369], [6.93, 1.162, 22.358], [5.14, 9.102, 19.042], [3.434, 6.416, 22.363], [-0.082, 1.165, 22.363], [1.592, 7.466, 16.857], [5.178, 5.005, 22.846], [-0.077, 9.136, 22.564], [6.929, 6.414, 22.367], [8.111, 4.795, 16.536], [3.424, 9.136, 22.557], [8.674, 3.565, 24.377], [8.602, 4.158, 18.583], [1.65, 3.904, 19.22], [3.427, 7.667, 23.95], [1.842, 8.929, 18.341], [-0.074, 7.67, 23.957], [8.676, 5.006, 22.853], [1.671, -0.036, 20.776], [5.177, 1.122, 24.309], [6.926, 7.666, 23.954], [3.425, 1.161, 22.358], [9.262, 2.889, 14.254], [6.928, 9.134, 22.559], [5.177, 6.372, 24.323], [8.451, 9.272, 18.835], [-0.076, 2.418, 23.947], [5.118, -0.079, 20.718], [5.177, 10.25, 22.84], [-0.072, 6.417, 22.372], [8.674, 8.818, 24.381], [1.674, 10.254, 22.846], [5.173, 3.564, 24.37], [6.946, 6.635, 20.257], [1.796, 2.509, 20.665], [5.223, 5.248, 20.725], [8.721, 5.328, 20.596], [1.674, 1.126, 24.314], [8.674, 10.254, 22.847], [6.75, 1.262, 20.244], [1.679, 5.007, 22.847], [3.118, 2.462, 18.586], [8.672, 1.123, 24.32], [1.018, 1.764, 15.494], [5.17, 7.766, 20.533], [4.36, 0.877, 13.941], [0.044, 6.548, 16.734], [2.535, 9.291, 13.84], [5.04, 2.416, 20.27], [6.896, 8.022, 18.616], [2.098, 10.021, 16.454], [3.455, -0.167, 18.707], [6.491, 4.589, 15.629], [7.072, 5.12, 13.785], [4.528, 4.099, 14.734], [-0.207, 8.291, 18.592], [9.25, 2.711, 17.151], [1.299, 3.377, 17.284], [1.032, 8.962, 12.746], [0.288, 5.101, 15.563], [8.876, 10.018, 16.966], [10.322, 3.214, 15.795], [2.092, 1.514, 17.126], [5.65, 3.692, 17.058], [8.722, 9.412, 15.25], [6.625, 2.624, 14.532], [4.679, 2.804, 13.546], [-0.162, 5.588, 18.479], [4.717, 8.89, 15.979], [10.3, 9.17, 14.238], [9.19, 5.256, 12.312], [8.207, 0.495, 14.313], [3.566, 10.19, 15.179]]}, "run_times": ["melt and quench of 2 cells with the learned potential PET-MAD, 64 runs (172 atoms): 2,460 to 5,323 s each on 4 vCPUs (AMD EPYC, Intel Xeon).", "r²SCAN relaxation, 128 runs (172 atoms): 103 to 619 s each on 16 vCPUs (AMD EPYC, Intel Xeon).", "HSE06 single point, 4 runs (172 atoms): 422 to 573 s each on 16 vCPUs (AMD EPYC)."]}